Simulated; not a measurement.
{"formula": "C20H13ClO3", "space_group": "P-1", "property": "refractive index and optical absorption", "method": {"name": "r²SCAN+rVV10 by independent particles, moved to HSE06's gap, without excitons, local fields, phonons or spin–orbit coupling", "program": "dft", "known_error": "In our tests on three crystals of molecules or rare-gas atoms the refractive index was 6 to 9% too high, partly because their relaxed cells are denser than the measured ones."}, "notes": ["Local fields, which are strong in a molecule or a molecular ion, would lower the index most along its bonds, and can halve the birefringence, though they hardly changed a carbonate's.", "The onsets rest on HSE06's gap, which is too narrow in such crystals, and leave out excitons, which lower a real edge and so take back much of that error, or reverse it. In our two tests, that gap lay 0.3 and 0.4 eV above the measured edge of absorption.", "Coordinates of k are in the reciprocal axes of the conventional cell.", "The remaining notes are on the crystal's structure and ground state.", "In a crystal of molecules, the gap in r²SCAN+rVV10 was typically 35 to 45% narrower than by G₀W₀ in our tests."], "structure": {"cell": {"a": 9.039, "b": 9.703, "c": 9.666, "alpha": 96.21, "beta": 113.29, "gamma": 101.72}, "sites": [["C", "2i", 0.0398, 0.4524, 0.1627], ["C", "2i", 0.0584, 0.8377, 0.8362], ["C", "2i", 0.1031, 0.222, 0.1795], ["C", "2i", 0.122, 0.6087, 0.8579], ["C", "2i", 0.1073, 0.3629, 0.5827], ["C", "2i", 0.1246, 0.2817, 0.696], ["C", "2i", 0.1498, 0.368, 0.1775], ["C", "2i", 0.17, 0.7539, 0.8581], ["C", "2i", 0.213, 0.125, 0.182], ["C", "2i", 0.2158, 0.0574, 0.4262], ["C", "2i", 0.2397, 0.0286, 0.2927], ["C", "2i", 0.2473, 0.4567, 0.586], ["C", "2i", 0.256, 0.9718, 0.5343], ["C", "2i", 0.3029, 0.9126, 0.2682], ["C", "2i", 0.2819, 0.2933, 0.8118], ["C", "2i", 0.3186, 0.8565, 0.5092], ["C", "2i", 0.341, 0.8264, 0.3757], ["C", "2i", 0.4056, 0.4686, 0.7019], ["C", "2i", 0.4224, 0.3858, 0.8141], ["C", "2i", 0.4485, 0.4328, 0.301], ["H", "2i", -0.0154, 0.3528, 0.492], ["H", "2i", 0.015, 0.2095, 0.694], ["H", "2i", 0.0816, 0.566, 0.1658], ["H", "2i", 0.0984, 0.9511, 0.8375], ["H", "2i", 0.1716, 0.1495, 0.4476], ["H", "2i", 0.2092, 0.5438, 0.8729], ["H", "2i", 0.2364, 0.5205, 0.4988], ["H", "2i", 0.2418, 0.9965, 0.6398], ["H", "2i", 0.3251, 0.8944, 0.1663], ["H", "2i", 0.2949, 0.2316, 0.9009], ["H", "2i", 0.354, 0.7917, 0.595], ["H", "2i", 0.3934, 0.7383, 0.3594], ["H", "2i", 0.455, 0.606, 0.0968], ["O", "2i", 0.2743, 0.1246, 0.0896], ["O", "2i", 0.3028, 0.4384, 0.185], ["O", "2i", 0.4526, 0.3576, 0.3933], ["Cl", "2i", 0.3739, 0.8306, 0.8885]], "relaxed_in": "r²SCAN+rVV10", "starting_structure": "a measured one from the Crystallography Open Database"}, "values": {"refractive_index_at_long_wavelengths": 1.82, "electronic_permittivity": 3.32, "refractive_index_at_589_nm": 1.88, "refractive_index_at_589_nm_by_polarisation": {"at 44° from c": 1.7, "at 30° from a": 1.93, "at 46° from c": 1.99}, "birefringence_at_long_wavelengths": 0.257, "birefringence_at_589_nm": 0.294, "abbe_number": 19, "onset_of_direct_absorption_at_1_per_μm_eV": 4.06, "onset_above_band_gap_eV": 0.03, "onset_of_direct_absorption_at_10_per_μm_eV": 4.16, "direct_absorption_at_589_nm_per_μm": 0, "efficiency_of_an_ideal_solar_cell_0.5_μm_thick_by_direct_absorption_percent": 0.0}, "ground_state": {"method": "r²SCAN+rVV10", "program": "dft", "energy_above_hull_meV_per_atom": 232, "magnetic_order": "none"}, "notes_on_the_results": {"notes": ["Every transition is moved up by 0.85 eV, which makes the least direct gap 4.06 eV, as in HSE06. The band gap in HSE06 is 4.03 eV, and without phonons nothing is absorbed between the two.", "The transition across r²SCAN+rVV10's least direct gap, at the zone-boundary point k = (0, 0, 0.5), is weak: its Kane energy 2|p|²/m is 0.11 eV, as a mean over polarisations. The first transition at that point whose mean Kane energy is 1 eV or more lies 0.41 eV higher. But absorption is strong just above that gap, so the transition across the least direct gap doesn't describe the edge.", "The polarisations' onsets lie close together: their spread, from where one reaches 1 per μm to where all do, is 0.06 eV.", "Up to 11 eV, the mean ε₂, smoothed by 0.1 eV, has peaks of 3.5 at 5.2 eV, 4.7 at 6.3 eV and 1.2 at 7.8 eV.", "The remaining notes are on the crystal's structure and ground state.", "Its volume ends 7% smaller than in the measured structure from which it began. The calculation leaves out thermal and zero-point expansion."]}, "run_times": {"this_property": ["HSE06 single point with band energies (74 atoms, 8 k-points, bands at 4 k-points): 24 s on 32 vCPUs (Intel Xeon).", "r²SCAN+rVV10 single point with independent-particle optics (74 atoms, 3×3×3 k-mesh, 298 bands, k·p interpolation between the k-points): 2.7 min on 16 vCPUs (Intel Xeon).", "r²SCAN+rVV10 single point with independent-particle optics (74 atoms, 3×3×3 k-mesh, 1 k-point for the optics, 104 empty bands): 64 s on 16 vCPUs (Intel Xeon).", "Together these used 73 vCPU-minutes."]}}